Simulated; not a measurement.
{"formula": "Fe3Ir2Pd", "space_group": "P4/mmm", "property": "plasma frequency and Fermi velocity", "method": {"name": "r²SCAN", "program": "The DFT code and BoltzTraP2 26.3.1", "known_error": "In our tests on 28 metals, its plasma frequencies missed the measured ones by 13% in the median and were mostly too high, most of all in the magnets Fe and FeSn, at 1.7 and 2.6 times the measured."}, "notes": ["BoltzTraP2 interpolated the bands from 302 irreducible k-points. The sums over the Fermi surface are at 300 K, without spin–orbit coupling. The plasma frequency is Drude's, unscreened. All electrons are taken to have one mean free path λ, which isn't calculated. Correlations that make electrons heavier are left out.", "These are the figures of the magnetic order that is given, and can change much with that order.", "The remaining notes are on the crystal's structure and ground state.", "r²SCAN puts the magnetic metals Cr, Fe and Co too low in energy beside many of their compounds, so one that has been made can seem unstable, most of all where that element is among its competing phases.", "r²SCAN can give a metal moments that are too large, or that the real one lacks, and can choose the wrong order."], "structure": {"cell": {"a": 2.803, "c": 10.303}, "sites": [["Fe", "1a", 0, 0, 0], ["Fe", "2g", 0, 0, 0.3255], ["Ir", "2h", 0.5, 0.5, 0.166], ["Pd", "1d", 0.5, 0.5, 0.5]], "relaxed_in": "r²SCAN", "starting_structure": "a calculated one from the Alexandria database"}, "values": {"plasma_frequency_eV": 3.84, "rms_fermi_velocity_1e5_m_per_s": 3.68, "resistivity_times_mean_free_path_1e-16_ohm_m2": 13.3, "lowest_plasma_frequency_eV": 3.28, "highest_plasma_frequency_eV": 4.78, "resistivity_times_mean_free_path_along_best_axis_1e-16_ohm_m2": 7.65, "resistivity_times_mean_free_path_along_worst_axis_1e-16_ohm_m2": 21.2}, "ground_state": {"method": "r²SCAN", "program": "dft", "energy_above_hull_meV_per_atom": 2, "magnetic_order": "antiferromagnetic"}, "notes_on_the_results": {"notes": ["The plasma frequency is 3.28 eV in the ab plane and 4.78 along c, with a root mean square of 3.84. On their own k-mesh, these sums have 0.56 states per eV and atom at the Fermi level.", "The resistivity times λ is 21.2 × 10⁻¹⁶ Ω m² in the ab plane and 7.65 along c, with a harmonic mean of 13.3."]}, "run_times": {"this_property": ["r²SCAN single point with band energies, 5 runs (12 atoms, 675 k-points, spin-polarised): from 19 s (bands at 65 k-points) to 56 s (bands at 302 k-points) on 16 vCPUs (Intel Xeon), summing to 3.3 min.", "BoltzTraP2, band interpolation and Boltzmann transport, 3 runs (12 atoms, 20 bands): from 5 s (65 irreducible k-points) to 6 s (157 irreducible k-points) on 4 vCPUs (AMD EPYC), summing to 16 s.", "Together these used 54 vCPU-minutes."]}}